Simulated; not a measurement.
{"formula": "InGa3N4", "space_group": "P3m1", "property": "point defect", "of": {"defect": "O on N's site", "site": ["N", "1b", "1/3", "2/3", 0.9181]}, "method": {"name": "r²SCAN supercell at one k-point, searched from several starting structures in PBEsol, corrected for its size, and set against HSE06's band edges", "program": "VASP 6.6.1, with our DFT code for the band edges and the permittivity, and pydefect 0.10.1 for the correction"}, "notes": ["Only the nearest neighbours are listed, so longer bonds may be left out."], "caution": "Some of these results are doubtful; see the notes after them.", "structure": {"cell": {"a": 3.267, "c": 10.718}, "sites": [["In", "1a", 0, 0, 0], ["Ga", "1a", 0, 0, 0.4997], ["Ga", "1b", "1/3", "2/3", 0.2605], ["Ga", "1b", "1/3", "2/3", 0.7387], ["N", "1a", 0, 0, 0.2031], ["N", "1a", 0, 0, 0.6814], ["N", "1b", "1/3", "2/3", 0.4422], ["N", "1b", "1/3", "2/3", 0.9181]], "relaxed_in": "r²SCAN", "starting_structure": "a calculated one from the Alexandria database"}, "values": {"host_band_gap_eV": 1.86, "stable_charges": [1, 0], "transition_levels": [{"charges": "+1/0", "above_valence_band_eV": 1.84, "below_conduction_band_eV": 0.02, "kind": "shallow donor"}], "formation_energy_with_fermi_level_at_valence_band_top_eV": {"+1": -1.43, "0": 0.41}, "formation_energy_with_fermi_level_in_mid_gap_eV": -0.5, "growth_for_these_energies": {"chemical_potentials_from_elements_at_0_K_eV": {"O": -3.09, "N": -0.2}, "in_equilibrium_with": ["the phases into which the crystal would decompose, in its place", "elemental In", "solid InN from the Materials Project", "solid InO from Alexandria"]}}, "ground_state": {"method": "r²SCAN", "program": "our DFT code", "energy_above_hull_meV_per_atom": 64, "magnetic_order": "none"}, "notes_on_the_results": {"notes": ["Charges from +1 to −1 were calculated, in a supercell of 72 atoms whose images lie 9.8 Å apart. There, at one mean-value k-point, away from Γ, VASP relaxed 13 defect structures with PBEsol, and then, with r²SCAN, the best at each charge that the defect held. A relaxation stops, often at its first step in the second functional, once it is predicted to gain under 4 meV more in the first or 8 meV in the second, and that gain is counted. One that runs out of steps may have up to 50 meV left. The size correction (after Kumagai and Oba) uses a static permittivity of 10.8 to 11.2 by axis. Of three sites it is on the one that is lowest at a charge of +1, by 0.52 and 0.72 eV in PBEsol. Its other charges were started only there, and on another site its levels may differ. Of the four sites that N has, only three were calculated.", "Aligned by the mean electrostatic potential, HSE06's valence-band top lies 0.54 eV below r²SCAN's, and its conduction-band bottom 0.26 eV above r²SCAN's, whose gap is 1.05 eV with the supercell's settings. Unless it is said below, a deep level stays put while those edges move, so its depth changes by that edge's shift.", "The level (+1/0) is shallow: no deeper state of its electron was found by a search that began in PBEsol, and a hydrogen-like model with a calculated band mass of 0.15 free-electron masses binds it by roughly 0.017 eV.", "At a charge of +1, it has 1 Ga at 1.98 Å and 3 In at 2.13 Å, where N had 1 Ga at 1.92 Å and 3 In at 2.08 Å.", "By these energies the crystal can't form from N₂ at 1000 K and 1 bar (−1.03 eV for N), so, of the growths that its competing phases allow, the one that needs the least of that gas is taken, whether or not it is the best. These energies put the crystal 64 meV per atom above its competing phases of other formulas, so it is taken as level with them, which narrows the chemical potentials' range or fixes them.", "At a charge of −1 the extra electrons spread widely from each of the search's usual starting structures that settled in PBEsol, whose conduction band lies too low. So four distorted starting structures were relaxed again at a k-point where that band lies 0.77 eV higher. The lowest structure that kept those electrons localised was relaxed in r²SCAN at the usual k-point, and kept them there too.", "These numbers aren't settled, and are only for information. With the Fermi level at the valence-band top, the formation energy came out at 3.22 eV at a charge of −1.", "With the Fermi level less than 1.43 eV above the valence-band top its energy is below zero, so it would form until it had pushed the Fermi level back. No growth is in equilibrium with so unstable a crystal. Its own atoms' chemical potentials are on average 0.06 eV higher than those that are used, and one element's may be many times that, which would shift the formation energies, but not the levels.", "The remaining notes are on the crystal's structure and ground state.", "At its size, the gap in r²SCAN is typically 20 to 40% too narrow, by our tests, and can be under half the real one."], "on_the_method": {"known_error": "Twenty donors' levels were 0.15 eV from measured ones on average, but the seven deeper than 0.1 eV were 0.4 off and the worst 1.4; formation energies were 0.5 eV off for Schottky and Frenkel pairs, nearly all in halides, and a like calculation of neutral oxygen vacancies was 0.8 eV off."}}, "run_times": {"this_property": ["Our DFT code, r²SCAN single point (8 atoms, 144 k-points): 4 s on 4 vCPUs (AMD EPYC).", "Our DFT code, HSE06 single point (8 atoms, 192 k-points): 21 s on 16 vCPUs (AMD EPYC).", "Our DFT code, r²SCAN single point with band energies (8 atoms, 225 k-points, bands at 4 k-points): 5 s on 4 vCPUs (AMD EPYC).", "Our DFT code, r²SCAN DFPT Γ-point phonons, permittivity and Born charges with their ground state (8 atoms, 225 k-points, 972-point k-mesh for the density and further k-points of its own for the field's response): 68 s on 16 vCPUs (AMD EPYC).", "pydefect, finite-size charge corrections, 13 runs: 2 to 3 s each on 4 vCPUs (AMD EPYC), summing to 31 s.", "Its runs, timed or not, include those on the perfect crystal, and any on an element, but not those behind its hull of competing phases."]}}